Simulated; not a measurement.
{"formula": "Li3Mg2US6", "space_group": "C2/m", "property": "effective masses", "method": {"name": "r²SCAN without spin–orbit coupling or phonons, as the bare bands' conductivity masses, averaged over each edge's carriers at 300 K", "program": "The DFT code and BoltzTraP2 26.3.1"}, "notes": ["A carrier's mass is the harmonic mean over directions.", "The distance to the next band is the least at one k-point, among the states within 0.1 eV of the edge.", "The moments are held in their order, which a real crystal may have lost at 300 K. Another order, even of nearly the same energy, can halve or double a heavy mass.", "Values are capped at 50 mₑ. A heavier mass is only rough, and the interpolation's noise can make it far too light.", "In reality an actinide's 5f bands are much changed by spin–orbit coupling and by correlation, which are left out, so the figures for any edge that is made of them are only a rough guide.", "The remaining notes are on the crystal's structure and ground state.", "A partly filled 5f shell has several states in r²SCAN, and a calculation can end in one that is up to 0.1 eV per atom above the lowest, with another gap and another ranking of the magnetic orders.", "The ground state's moments on uranium are the spins alone, without the orbital moments that spin–orbit coupling brings. The real moments on uranium, and their order, may be quite different, or they may vanish.", "r²SCAN puts the filled 5f levels of uranium too high and the empty ones too low, so the real gap may be much wider than r²SCAN's.", "With spin–orbit coupling a gap in r²SCAN is usually too narrow, so it needn't be nearer the real one than the gap without.", "r²SCAN can choose the wrong magnetic order, or give one to a crystal that really has none."], "caution": "Some of these results are doubtful; see the notes after them.", "values": {"electron_mass_mₑ": 6.1, "electron_masses_by_direction_mₑ": {"along b": 3.9, "along a": 4.4, "normal to the ab plane": "over 50"}, "electron_density_of_states_mass_mₑ": 9.2, "effective_density_of_conduction_states_at_300_K_per_cm3": 7e+20, "distance_to_the_next_conduction_band_of_its_spin_eV": 0.0, "hole_mass_mₑ": "over 50", "hole_masses_by_direction_mₑ": {"at 13° from the normal to the bc plane": "over 50", "along b": "over 50", "at 13° from c": "over 50"}, "hole_density_of_states_mass_mₑ": 29, "effective_density_of_valence_states_at_300_K_per_cm3": 3.9e+21, "distance_to_the_next_valence_band_of_its_spin_eV": 0.54}, "structure": {"cell": {"a": 6.458, "b": 11.184, "c": 6.493, "beta": 109.34}, "sites": [["Li", "2a", 0, 0, 0], ["Li", "4g", 0, 0.3348, 0], ["Mg", "4h", 0, 0.1669, 0.5], ["U", "2d", 0, 0.5, 0.5], ["S", "4i", 0.247, 0, 0.7416], ["S", "8j", 0.2474, 0.3333, 0.7436]], "relaxed_in": "r²SCAN", "starting_structure": "a calculated one from the Alexandria database"}, "ground_state": {"method": "r²SCAN", "program": "dft", "energy_above_hull_meV_per_atom": 0, "magnetic_order": "antiferromagnetic"}, "notes_on_the_results": {"notes": ["Electrons: 3.87 mₑ along b, 4.42 along a and 100 normal to the ab plane, with a harmonic mean of 6.07. Their density-of-states mass, with all bands and valleys, is 9.24 mₑ. At the edge's own wavevector, the next band of its spin lies 0.10 eV higher. Among the states within 0.1 eV of the edge, that vertical distance falls to zero.", "Holes: 1200 mₑ at 13° from the normal to the bc plane, 1300 along b and 1800 at 13° from c, with a harmonic mean of 1400. Their density-of-states mass, with all bands and valleys, is 28.8 mₑ. At the edge's own wavevector, the next band of its spin lies 0.77 eV lower. Among the states within 0.1 eV of the edge, that vertical distance falls to about 0.54 eV.", "The gap of these bands, 1.54 eV, is well under HSE06's, 2.82, so their edges may be other states than the real ones, or have other shapes.", "The magnetic cell is twice as large as the crystal's primitive cell. That folds the bands, so the next band can be the same one, brought from another wavevector."], "on_the_method": {"known_error": "We have no test on magnets or on bands as narrow as its electrons' and holes', whose masses depend strongly on the functional, and whose real carriers often hop as small polarons."}}, "run_times": {"this_property": ["r²SCAN single point with band energies, 6 runs (24 atoms, 96 k-points, spin-polarised): from 32 s (bands at 2 k-points) to 2.9 min (bands at 320 k-points) on 16 vCPUs, summing to 8.8 min.", "BoltzTraP2, band interpolation and Boltzmann transport (24 atoms, 20 bands, 383 irreducible k-points): 12 s on 4 vCPUs (AMD EPYC).", "Together these used 2.4 vCPU-hours."]}}